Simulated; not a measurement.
{"formula": "Cs2KMnF6", "space_group": "I4/mmm", "property": "phonon spectrum", "method": {"name": "harmonic phonons by finite displacements in r²SCAN+U", "program": "The DFT code for the forces and phonopy 4.13 for the interpolation, with our own scripts for the force constants and sums", "known_error": "In our tests of r²SCAN on magnetic insulators, mostly with a U, the highest optical frequency at Γ, without any longitudinal shift, was typically 1% from the measured one and at worst 35% (17 crystals), and the entropy, which lacks the spins' part, up to 22% too low (4)."}, "notes": ["The force constants are from frozen waves at 4 distinct wavevectors, on a superlattice that is at least 12 Å across.", "The LO–TO splitting is from Born charges and ε∞ found by perturbation theory with PBEsol+U, on the crystal as relaxed in PBEsol+U, with a U of 3.9 eV on Mn, so the longitudinal modes and the highest frequency are less sure than the rest.", "The optical frequencies at Γ are without the shift of the longitudinal modes.", "The sums over the modes are given whether or not the crystal survives to each temperature, and leave out anharmonicity, thermal expansion and the spins' part.", "An instability between the calculated wavevectors could be missed, as could a weak one to a uniform strain.", "The Debye temperature is that of a Debye spectrum with the same mean frequency, and can lie far from the usual one, which rests on the sound waves.", "The dispersion's lines are in the reciprocal axes of the conventional cell, and run from Γ up to the wave that doubles the primitive cell. A point with * is interpolated, which is least sure for the lowest branches, and can make a real mode imaginary. At ζ = 0 the longitudinal modes have their shift for that direction.", "Wavevectors q are in the reciprocal axes of the conventional cell.", "The remaining notes are on the crystal's structure and ground state.", "In our tests on five chlorides and bromides, the gap in r²SCAN with a U was up to 1.5 eV too narrow. We have tested no fluoride, whose gap may be several eV too narrow.", "r²SCAN+U can choose the wrong magnetic order, or give one to a crystal that really has none."], "caution": "The crystal's structure or ground state is in some doubt; see the notes after the results.", "structure": {"cell": {"a": 6.293, "c": 9.332}, "sites": [["Cs", "4d", 0, 0.5, 0.25], ["K", "2a", 0, 0, 0], ["Mn", "2b", 0, 0, 0.5], ["F", "4e", 0, 0, 0.2743], ["F", "8h", 0.2893, 0.2893, 0]], "relaxed_in": "r²SCAN+U (U = 1.7 eV on Mn)", "starting_structure": "a calculated one from the Materials Project"}, "values": {"has_imaginary_modes": false, "highest_frequency_cm-1": 592, "optical_frequencies_at_gamma_cm-1": [63, 64, 67, 67, 77, 77, 83, 83, 86, 149, 149, 165, 169, 169, 171, 210, 210, 264, 271, 277, 277, 279, 316, 334, 532, 544, 544], "highest_longitudinal_frequency_at_gamma_cm-1": 592, "frequencies_at_zone_boundary_cm-1": {"q = (0, 0, 1)": [51, 51, 54, 64, 64, 68, 72, 72, 78, 95, 95, 102, 149, 149, 161, 175, 175, 176, 202, 202, 269, 279, 279, 279, 305, 351, 353, 532, 544, 544], "q = (1/2, 1/2, 0)": [52, 53, 55, 61, 63, 71, 73, 79, 81, 86, 98, 101, 157, 159, 164, 169, 176, 178, 203, 239, 259, 279, 283, 297, 302, 333, 353, 529, 545, 560], "q = (1/2, 0, 1/2)": [52, 53, 54, 56, 63, 66, 73, 86, 93, 99, 100, 123, 153, 154, 156, 161, 169, 176, 206, 226, 269, 273, 276, 279, 290, 322, 349, 531, 541, 580]}, "dispersion_cm-1": {"(ζ, 0, 0)": {"ζ = 0": [0, 0, 0, 63, 64, 67, 67, 77, 77, 83, 86, 100, 149, 162, 165, 169, 171, 202, 210, 210, 264, 271, 277, 279, 281, 316, 334, 532, 544, 592], "ζ = 1/2*": [46, 47, 58, 60, 64, 68, 73, 84, 86, 93, 99, 118, 151, 157, 159, 165, 174, 179, 206, 219, 266, 271, 280, 286, 291, 327, 337, 530, 541, 582], "ζ = 1": [51, 51, 54, 64, 64, 68, 72, 72, 78, 95, 95, 102, 149, 149, 161, 175, 175, 176, 202, 202, 269, 279, 279, 279, 305, 351, 353, 532, 544, 544]}, "(ζ, ζ, 0)": {"ζ = 0": [0, 0, 0, 63, 64, 67, 67, 77, 77, 83, 86, 100, 149, 162, 165, 169, 171, 202, 210, 210, 264, 271, 277, 279, 281, 316, 334, 532, 544, 592], "ζ = 1/4*": [33, 35, 60, 60, 62, 65, 72, 79, 81, 81, 89, 125, 153, 154, 165, 170, 173, 178, 206, 224, 261, 278, 282, 287, 291, 326, 334, 531, 544, 581], "ζ = 1/2": [52, 53, 55, 61, 63, 71, 73, 79, 81, 86, 98, 101, 157, 159, 164, 169, 176, 178, 203, 239, 259, 279, 283, 297, 302, 333, 353, 529, 545, 560]}, "(0, 0, ζ)": {"ζ = 0": [0, 0, 0, 63, 64, 67, 67, 77, 77, 83, 83, 104, 149, 149, 169, 169, 171, 185, 210, 210, 264, 271, 277, 277, 288, 316, 407, 532, 544, 544], "ζ = 1/2*": [33, 33, 59, 59, 65, 65, 66, 79, 79, 87, 87, 122, 150, 150, 157, 172, 172, 174, 206, 206, 270, 271, 278, 278, 293, 324, 393, 532, 544, 544], "ζ = 1": [51, 51, 54, 64, 64, 68, 72, 72, 78, 95, 95, 102, 149, 149, 161, 175, 175, 176, 202, 202, 269, 279, 279, 279, 305, 351, 353, 532, 544, 544]}}, "density_of_states": {"bin_width_cm-1": 40, "percent_of_modes": [1, 23, 16, 8, 12, 7, 9, 8, 6, 1, 0, 0, 0, 7, 3]}, "mean_frequency_cm-1": 200, "mean_frequency_by_element_cm-1": {"Cs": 62, "K": 157, "Mn": 303, "F": 237}, "debye_temperature_of_the_mean_frequency_K": 385, "widest_gap_cm-1": 122, "branch_groups": [{"branches": 12, "range_cm-1": [0, 126], "kinetic_energy_percent": {"Cs": 49, "F": 39}}, {"branches": 8, "range_cm-1": [147, 239], "kinetic_energy_percent": {"F": 67, "K": 31}}, {"branches": 5, "range_cm-1": [259, 305], "kinetic_energy_percent": {"F": 82, "Mn": 16}}, {"branches": 2, "range_cm-1": [316, 407], "kinetic_energy_percent": {"F": 82, "Mn": 16}}, {"branches": 1, "range_cm-1": [529, 533], "kinetic_energy_percent": {"F": 99}}, {"branches": 2, "range_cm-1": [541, 592], "kinetic_energy_percent": {"F": 58, "Mn": 42}}], "zero_point_energy_meV_per_atom": 37.3, "vibrational_free_energy_meV_per_atom": {"50 K": 36, "100 K": 32, "200 K": 12, "298 K": -18, "600 K": -152, "1000 K": -388}, "vibrational_entropy_J_per_K_mol_atoms": {"50 K": 5.0, "100 K": 12.9, "200 K": 25.1, "298 K": 33.7, "600 K": 50.2, "1000 K": 62.7}, "isochoric_heat_capacity_J_per_K_mol_atoms": {"50 K": 8.2, "100 K": 14.7, "200 K": 20.4, "298 K": 22.5, "600 K": 24.2, "1000 K": 24.7}, "isochoric_specific_heat_at_298_K_J_per_g_K": 0.474, "mean_on_site_force_constant_N_per_m": {"Cs": 34, "K": 62, "Mn": 405, "F": 85}, "rms_displacement_along_one_axis_at_298_K_Å": {"Cs": 0.134, "K": 0.111, "Mn": 0.095, "F": 0.15}, "rms_displacement_along_one_axis_at_0_K_Å": {"Cs": 0.047, "K": 0.055, "Mn": 0.042, "F": 0.074}, "rms_displacement_by_axis_at_298_K_Å": {"Cs": {"c": 0.134, "perpendicular to c": 0.134}, "K": {"c": 0.111, "perpendicular to c": 0.112}, "Mn": {"c": 0.097, "perpendicular to c": 0.094}, "F": {"c": 0.146, "perpendicular to c": 0.152}}}, "ground_state": {"method": "r²SCAN+U", "program": "dft", "energy_above_hull_meV_per_atom": 0, "magnetic_order": "ferromagnetic", "kind_of_order_is_decided_in_this_method": false}, "notes_on_the_results": {"notes": ["The zone's boundary is listed only where a wave doubles the cell. The softest mode there has 95% of its kinetic energy on Cs, and moves the atoms mostly perpendicular to c. Cs moves furthest.", "The forces are those of its calculated ferromagnetic order at 0 K.", "The remaining notes are on the crystal's structure and ground state.", "The magnetic order is undecided, since the lowest states are too close to rank with confidence."]}, "run_times": {"this_property": ["r²SCAN+U single point (10 atoms, 128 k-points, spin-polarised): 21 s on 4 vCPUs (AMD EPYC).", "r²SCAN+U single point, 31 runs (spin-polarised): from 10 s (10 atoms, 128 k-points) to 32 s (20 atoms, 64 k-points) on 16 vCPUs (AMD EPYC), summing to 12 min.", "PBEsol+U single point, 5 runs (10 atoms, spin-polarised): from 8 s (75 k-points) to 16 s (200 k-points) on 4 vCPUs (AMD EPYC), summing to 49 s.", "PBEsol+U search for the lowest filling of the orbitals, 2 runs (10 atoms, 16 k-points, spin-polarised, light settings): 4 to 5 s each on 4 vCPUs (AMD EPYC).", "PBEsol+U relaxation (10 atoms, 75 k-points, spin-polarised, 5 steps): 15 s on 4 vCPUs (AMD EPYC).", "PBEsol+U single point with band energies, 3 runs (10 atoms, 200 k-points, spin-polarised): from 16 s (bands at 10 k-points) to 29 s (bands at 61 k-points) on 4 vCPUs (AMD EPYC), summing to 67 s.", "PBEsol+U DFPT permittivity and Born charges with their ground state (10 atoms, 75 k-points, further k-points of its own for the field's response, spin-polarised): 16 s on 16 vCPUs (AMD EPYC).", "phonopy, phonon spectrum and thermal properties from given force constants (10 atoms): 2 s on 4 vCPUs (AMD EPYC).", "phonopy, phonon density of states from given force constants (10 atoms): 2 s on 4 vCPUs (AMD EPYC).", "phonopy, phonon dispersion from given force constants (10 atoms): 2 s on 4 vCPUs (AMD EPYC).", "Together these used 3.5 vCPU-hours."]}}